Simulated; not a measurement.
{"formula": "Cr2B", "space_group": "C2/m", "property": "magnetic ground state among collinear orders", "method": {"name": "r²SCAN", "program": "dft", "known_error": "On metals of V to Ni other than oxides and halides in our tests, it told rightly whether a magnet has a net moment or is an antiferromagnet in 82 of 96, made strong magnets' net moments 14% too large on average, and gave moments to 13 of 22 that have no magnetic order. Its competing phases and elements may have used any of our builds. Put on one zero, their energies agreed within 0.13 meV per atom in nine of ten, but about one magnetic run in fifty ended in another state."}, "notes": ["r²SCAN puts the magnetic metals Cr, Fe and Co too low in energy beside many of their compounds, so one that has been made can seem unstable, most of all where that element is among its competing phases."], "values": {"magnetic_order": "none", "kind_of_order_is_decided_in_this_method": true, "net_moment_μB_per_formula_unit": 0.0}, "structure": {"cell": {"a": 7.956, "b": 2.882, "c": 5.905, "beta": 124.25}, "sites": [["Cr", "4i", 0.0883, 0, 0.3615], ["Cr", "4i", 0.332, 0, 0.9287], ["B", "4i", 0.3755, 0, 0.3458]], "relaxed_in": "r²SCAN", "starting_structure": "a calculated one from the Alexandria database"}, "ground_state": {"method": "r²SCAN", "program": "dft", "energy_above_hull_meV_per_atom": 115}, "notes_on_the_results": {"notes": ["Another structure of this formula, one from the Materials Project in space group Fddd, lies 56 meV per atom below the crystal.", "No state is clearly lower than this one, of those found from 32 collinear starts."]}}